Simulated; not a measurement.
{"material": "amorphous Hf₀.₈P₀.₂O₂.₁ on GaN", "family": "amorphous insulators on GaN and silicon carbide", "design": {"channel": "GaN", "host": "Hf", "guest": "P", "share": 0.2, "nitrogen": 0}, "what": "one periodic stack of amorphous Hf₀.₈P₀.₂O₂.₁ and GaN(0001), with two interfaces", "formula": "Ga120Hf24H18N120O72P6", "method": "Quenched from the melt with the learned potential PET-MAD, and partly relaxed in r²SCAN with the channel's inner planes held. The barriers use this stack's line-up, HSE06 edges for the channel, and dielectric-dependent PBE0 edges for the vibrating glass. The channel is two mirrored halves, whose backs are capped with hydrogen and face each other across a gap.", "check_against_measurements": {"summary": "Barriers for holes were compared with 18 photoemission values from three groups, mostly of simple oxides on GaN. A change of insulator within one group's values was 0.63 eV off, against 1.03 eV for predicting no change, but among the metal oxides alone it was hardly better than predicting no change. Barriers for electrons failed the same check (1.6 eV off, no better than no change), and oxynitrides, the interface's own dipole and the other properties are unchecked.", "properties": {"barrier for holes": {"bar": "missed, with an error in a change of 0.63 eV, where 0.5 was allowed and predicting no change gives 1.03", "least_change_taken_as_resolved": "0.65 eV"}}, "failed": {"barrier for electrons": "an error in a change of 1.63 eV, against a bar of 0.50 and 1.60 for predicting no change"}}, "known_limit": "Against 12 measured cases on GaN and SiC, ten of this method's conduction edges were within about 0.8 eV, as often high as low. MgO's was about 3 eV too low, and that of an oxide of Al and Ti 1.5 eV too high. So a change in the barrier for electrons between insulators was no better than predicting none.", "caveats": ["By our own rule, a cell is partly crystallised if its cations' strongest Bragg peak is over half a perfect crystal's. Glassy ones have 0.15 to 0.4 of it, and some lie between.", "The hybrid's gaps of these glasses can miss those of real films by about 2 eV either way. Silica's is 9.9 eV against a measured 8.9 (Afanas'ev and Stesmans, 2000), and MgO's barriers on GaN are 2.3 eV for holes and 0.1 for electrons, against a measured 1.2 and 2.8 (Supardan and colleagues, 2019)."], "against_photoemission": "This very pair wasn't compared. In the check's HfO₂ on GaN, the barrier for holes is 0.31 eV above the median of 2 series of measurements (whose values span 1.3 eV). This design may miss by another amount.", "quench_ps": 13.8, "partly_crystallised": false, "strongest_bragg_peak_of_the_cations": 0.279, "barriers_ev": {"electrons": 2.819, "holes": 0.984}, "r2scan_gap_at_one_k_point_ev": 2.381, "largest_force_left_ev_angstrom": 0.055, "structure_from_learned_potential": {"lattice_angstrom": [[9.567, 5.524, 0.0], [-9.567, 5.524, 0.0], [0.0, 0.0, 43.774]], "sites_fractional": [["Ga", 0.0031, 0.5056, 0.6415], ["Ga", 0.1689, 0.8438, 0.6399], ["Ga", 0.9959, 0.9991, 0.6438], ["Ga", 0.1599, 0.3297, 0.6403], ["Ga", 0.3334, 0.6736, 0.6407], ["Ga", 0.34, 0.1762, 0.6409], ["Ga", 0.4995, 0.5041, 0.6381], ["Ga", 0.6685, 0.8347, 0.6404], ["Ga", 0.4983, 0.0049, 0.6427], ["Ga", 0.665, 0.3358, 0.6405], ["Ga", 0.8325, 0.6687, 0.6383], ["Ga", 0.8268, 0.1675, 0.6405], ["N", 0.1643, 0.6722, 0.6262], ["N", 0.3363, 0.0084, 0.6263], ["N", 0.1669, 0.1634, 0.6278], ["N", 0.3283, 0.5014, 0.6272], ["N", 0.5037, 0.8399, 0.6272], ["N", 0.5008, 0.3373, 0.6248], ["N", 0.6653, 0.6685, 0.6245], ["N", 0.8348, 0.0045, 0.6269], ["N", 0.6622, 0.1694, 0.6259], ["N", 0.8346, 0.501, 0.6273], ["N", 0.0001, 0.8378, 0.6258], ["N", 0.9952, 0.3371, 0.6261], ["Ga", 0.1658, 0.6671, 0.5817], ["Ga", 0.3344, 0.0015, 0.5817], ["Ga", 0.1664, 0.1651, 0.5823], ["Ga", 0.3322, 0.5002, 0.5818], ["Ga", 0.501, 0.8349, 0.5821], ["Ga", 0.5, 0.3331, 0.5808], ["Ga", 0.6665, 0.6672, 0.5806], ["Ga", 0.8342, 0.0007, 0.5821], ["Ga", 0.6658, 0.1666, 0.5816], ["Ga", 0.8338, 0.4996, 0.5818], ["Ga", 0.0006, 0.8348, 0.5815], ["Ga", 0.9989, 0.334, 0.5817], ["N", 0.0, 0.5, 0.567], ["N", 0.1667, 0.8333, 0.567], ["N", 0.0, 0.0, 0.567], ["N", 0.1667, 0.3333, 0.567], ["N", 0.3333, 0.6667, 0.567], ["N", 0.3333, 0.1667, 0.567], ["N", 0.5, 0.5, 0.567], ["N", 0.6667, 0.8333, 0.567], ["N", 0.5, 0.0, 0.567], ["N", 0.6667, 0.3333, 0.567], ["N", 0.8333, 0.6667, 0.567], ["N", 0.8333, 0.1667, 0.567], ["Ga", 0.0, 0.5, 0.5223], ["Ga", 0.1667, 0.8333, 0.5223], ["Ga", 0.0, 0.0, 0.5223], ["Ga", 0.1667, 0.3333, 0.5223], ["Ga", 0.3333, 0.6667, 0.5223], ["Ga", 0.3333, 0.1667, 0.5223], ["Ga", 0.5, 0.5, 0.5223], ["Ga", 0.6667, 0.8333, 0.5223], ["Ga", 0.5, 0.0, 0.5223], ["Ga", 0.6667, 0.3333, 0.5223], ["Ga", 0.8333, 0.6667, 0.5223], ["Ga", 0.8333, 0.1667, 0.5223], ["N", 0.1667, 0.6667, 0.5077], ["N", 0.3333, 1.0, 0.5077], ["N", 0.1667, 0.1667, 0.5077], ["N", 0.3333, 0.5, 0.5077], ["N", 0.5, 0.8333, 0.5077], ["N", 0.5, 0.3333, 0.5077], ["N", 0.6667, 0.6667, 0.5077], ["N", 0.8333, 1.0, 0.5077], ["N", 0.6667, 0.1667, 0.5077], ["N", 0.8333, 0.5, 0.5077], ["N", 0.0, 0.8333, 0.5077], ["N", 1.0, 0.3333, 0.5077], ["Ga", 0.1667, 0.6667, 0.463], ["Ga", 0.3333, 1.0, 0.463], ["Ga", 0.1667, 0.1667, 0.463], ["Ga", 0.3333, 0.5, 0.463], ["Ga", 0.5, 0.8333, 0.463], ["Ga", 0.5, 0.3333, 0.463], ["Ga", 0.6667, 0.6667, 0.463], ["Ga", 0.8333, 1.0, 0.463], ["Ga", 0.6667, 0.1667, 0.463], ["Ga", 0.8333, 0.5, 0.463], ["Ga", 0.0, 0.8333, 0.463], ["Ga", 1.0, 0.3333, 0.463], ["N", 0.0, 0.5, 0.4483], ["N", 0.1667, 0.8333, 0.4483], ["N", 0.0, 0.0, 0.4483], ["N", 0.1667, 0.3333, 0.4483], ["N", 0.3333, 0.6667, 0.4483], ["N", 0.3333, 0.1667, 0.4483], ["N", 0.5, 0.5, 0.4483], ["N", 0.6667, 0.8333, 0.4483], ["N", 0.5, 0.0, 0.4483], ["N", 0.6667, 0.3333, 0.4483], ["N", 0.8333, 0.6667, 0.4483], ["N", 0.8333, 0.1667, 0.4483], ["Ga", 0.0, 0.5, 0.4036], ["Ga", 0.1667, 0.8333, 0.4036], ["Ga", 0.0, 0.0, 0.4036], ["Ga", 0.1667, 0.3333, 0.4036], ["Ga", 0.3333, 0.6667, 0.4036], ["Ga", 0.3333, 0.1667, 0.4036], ["Ga", 0.5, 0.5, 0.4036], ["Ga", 0.6667, 0.8333, 0.4036], ["Ga", 0.5, 0.0, 0.4036], ["Ga", 0.6667, 0.3333, 0.4036], ["Ga", 0.8333, 0.6667, 0.4036], ["Ga", 0.8333, 0.1667, 0.4036], ["N", 0.1667, 0.6667, 0.389], ["N", 0.3333, 1.0, 0.389], ["N", 0.1667, 0.1667, 0.389], ["N", 0.3333, 0.5, 0.389], ["N", 0.5, 0.8333, 0.389], ["N", 0.5, 0.3333, 0.389], ["N", 0.6667, 0.6667, 0.389], ["N", 0.8333, 1.0, 0.389], ["N", 0.6667, 0.1667, 0.389], ["N", 0.8333, 0.5, 0.389], ["N", 0.0, 0.8333, 0.389], ["N", 1.0, 0.3333, 0.389], ["H", 0.3333, 1.0, 0.3657], ["H", 0.1667, 0.1667, 0.3657], ["H", 0.3333, 0.5, 0.3657], ["H", 0.5, 0.8333, 0.3657], ["H", 0.6667, 0.6667, 0.3657], ["H", 0.6667, 0.1667, 0.3657], ["H", 0.8333, 0.5, 0.3657], ["H", 0.0, 0.8333, 0.3657], ["H", 1.0, 0.3333, 0.3657], ["Ga", 0.002, 0.4964, 0.9989], ["Ga", 0.1695, 0.8344, 0.9999], ["Ga", 0.0009, 0.999, 0.0008], ["Ga", 0.161, 0.3287, 0.0005], ["Ga", 0.3294, 0.6611, 0.9989], ["Ga", 0.3324, 0.1648, 0.998], ["Ga", 0.4966, 0.494, 0.0021], ["Ga", 0.665, 0.8264, 0.9999], ["Ga", 0.4992, 0.9997, 0.0], ["Ga", 0.6641, 0.33, 0.0016], ["Ga", 0.834, 0.6652, 0.0029], ["Ga", 0.8276, 0.1598, 0.0024], ["N", 0.1655, 0.6653, 0.014], ["N", 0.3339, 0.0006, 0.0143], ["N", 0.1679, 0.1658, 0.0147], ["N", 0.3287, 0.4961, 0.0143], ["N", 0.4983, 0.8302, 0.0135], ["N", 0.4963, 0.3271, 0.0153], ["N", 0.6651, 0.6626, 0.016], ["N", 0.8308, 0.9926, 0.0148], ["N", 0.6619, 0.1634, 0.0157], ["N", 0.8348, 0.4966, 0.014], ["N", 0.0022, 0.8323, 0.0155], ["N", 0.9964, 0.3298, 0.0155], ["Ga", 0.1665, 0.6665, 0.0588], ["Ga", 0.3335, 0.0007, 0.059], ["Ga", 0.1676, 0.1668, 0.0591], ["Ga", 0.3324, 0.4997, 0.0592], ["Ga", 0.4998, 0.8329, 0.0587], ["Ga", 0.4988, 0.3317, 0.0595], ["Ga", 0.6665, 0.6666, 0.06], ["Ga", 0.8331, 0.9985, 0.0594], ["Ga", 0.6656, 0.166, 0.0599], ["Ga", 0.8341, 0.4992, 0.0592], ["Ga", 0.0011, 0.8338, 0.0597], ["Ga", 1.0, 0.3334, 0.0596], ["N", 0.0, 0.5, 0.074], ["N", 0.1667, 0.8333, 0.074], ["N", 0.0, 0.0, 0.074], ["N", 0.1667, 0.3333, 0.074], ["N", 0.3333, 0.6667, 0.074], ["N", 0.3333, 0.1667, 0.074], ["N", 0.5, 0.5, 0.074], ["N", 0.6667, 0.8333, 0.074], ["N", 0.5, 0.0, 0.074], ["N", 0.6667, 0.3333, 0.074], ["N", 0.8333, 0.6667, 0.074], ["N", 0.8333, 0.1667, 0.074], ["Ga", 0.0, 0.5, 0.1187], ["Ga", 0.1667, 0.8333, 0.1187], ["Ga", 0.0, 0.0, 0.1187], ["Ga", 0.1667, 0.3333, 0.1187], ["Ga", 0.3333, 0.6667, 0.1187], ["Ga", 0.3333, 0.1667, 0.1187], ["Ga", 0.5, 0.5, 0.1187], ["Ga", 0.6667, 0.8333, 0.1187], ["Ga", 0.5, 0.0, 0.1187], ["Ga", 0.6667, 0.3333, 0.1187], ["Ga", 0.8333, 0.6667, 0.1187], ["Ga", 0.8333, 0.1667, 0.1187], ["N", 0.1667, 0.6667, 0.1333], ["N", 0.3333, 1.0, 0.1333], ["N", 0.1667, 0.1667, 0.1333], ["N", 0.3333, 0.5, 0.1333], ["N", 0.5, 0.8333, 0.1333], ["N", 0.5, 0.3333, 0.1333], ["N", 0.6667, 0.6667, 0.1333], ["N", 0.8333, 1.0, 0.1333], ["N", 0.6667, 0.1667, 0.1333], ["N", 0.8333, 0.5, 0.1333], ["N", 0.0, 0.8333, 0.1333], ["N", 1.0, 0.3333, 0.1333], ["Ga", 0.1667, 0.6667, 0.178], ["Ga", 0.3333, 1.0, 0.178], ["Ga", 0.1667, 0.1667, 0.178], ["Ga", 0.3333, 0.5, 0.178], ["Ga", 0.5, 0.8333, 0.178], ["Ga", 0.5, 0.3333, 0.178], ["Ga", 0.6667, 0.6667, 0.178], ["Ga", 0.8333, 1.0, 0.178], ["Ga", 0.6667, 0.1667, 0.178], ["Ga", 0.8333, 0.5, 0.178], ["Ga", 0.0, 0.8333, 0.178], ["Ga", 1.0, 0.3333, 0.178], ["N", 0.0, 0.5, 0.1926], ["N", 0.1667, 0.8333, 0.1926], ["N", 0.0, 0.0, 0.1926], ["N", 0.1667, 0.3333, 0.1926], ["N", 0.3333, 0.6667, 0.1926], ["N", 0.3333, 0.1667, 0.1926], ["N", 0.5, 0.5, 0.1926], ["N", 0.6667, 0.8333, 0.1926], ["N", 0.5, 0.0, 0.1926], ["N", 0.6667, 0.3333, 0.1926], ["N", 0.8333, 0.6667, 0.1926], ["N", 0.8333, 0.1667, 0.1926], ["Ga", 0.0, 0.5, 0.2373], ["Ga", 0.1667, 0.8333, 0.2373], ["Ga", 0.0, 0.0, 0.2373], ["Ga", 0.1667, 0.3333, 0.2373], ["Ga", 0.3333, 0.6667, 0.2373], ["Ga", 0.3333, 0.1667, 0.2373], ["Ga", 0.5, 0.5, 0.2373], ["Ga", 0.6667, 0.8333, 0.2373], ["Ga", 0.5, 0.0, 0.2373], ["Ga", 0.6667, 0.3333, 0.2373], ["Ga", 0.8333, 0.6667, 0.2373], ["Ga", 0.8333, 0.1667, 0.2373], ["N", 0.1667, 0.6667, 0.2519], ["N", 0.3333, 1.0, 0.2519], ["N", 0.1667, 0.1667, 0.2519], ["N", 0.3333, 0.5, 0.2519], ["N", 0.5, 0.8333, 0.2519], ["N", 0.5, 0.3333, 0.2519], ["N", 0.6667, 0.6667, 0.2519], ["N", 0.8333, 1.0, 0.2519], ["N", 0.6667, 0.1667, 0.2519], ["N", 0.8333, 0.5, 0.2519], ["N", 0.0, 0.8333, 0.2519], ["N", 1.0, 0.3333, 0.2519], ["H", 0.3333, 1.0, 0.2753], ["H", 0.1667, 0.1667, 0.2753], ["H", 0.3333, 0.5, 0.2753], ["H", 0.5, 0.8333, 0.2753], ["H", 0.6667, 0.6667, 0.2753], ["H", 0.6667, 0.1667, 0.2753], ["H", 0.8333, 0.5, 0.2753], ["H", 0.0, 0.8333, 0.2753], ["H", 1.0, 0.3333, 0.2753], ["P", 0.5228, 0.3712, 0.696], ["O", 0.3264, 0.7111, 0.6804], ["Hf", 0.6401, 0.89, 0.8083], ["O", 0.3006, 0.3566, 0.9052], ["O", 0.5306, 0.8837, 0.7296], ["O", 0.9769, 0.1335, 0.9128], ["Hf", 0.825, 0.9671, 0.8815], ["O", 0.324, 0.6614, 0.9564], ["O", 0.6446, 0.3532, 0.6831], ["O", 0.3251, 0.9897, 0.8107], ["Hf", 0.6148, 0.0815, 0.7191], ["P", 0.6654, 0.325, 0.9254], ["O", 0.6916, 0.47, 0.9126], ["O", 0.3176, 0.1522, 0.9549], ["Hf", 0.9459, 0.2812, 0.9346], ["Hf", 0.2798, 0.0282, 0.7175], ["O", 0.8306, 0.6817, 0.6799], ["O", 0.1579, 0.9995, 0.909], ["O", 0.4663, 0.7697, 0.7814], ["P", 0.1322, 0.2168, 0.7539], ["O", 0.0341, 0.935, 0.8077], ["Hf", 0.5695, 0.0564, 0.8677], ["O", 0.0068, 0.7713, 0.8514], ["Hf", 0.8252, 0.2123, 0.7822], ["O", 0.8383, 0.6856, 0.9608], ["O", 0.9071, 0.3727, 0.812], ["Hf", 0.8462, 0.7606, 0.8172], ["O", 0.0467, 0.4252, 0.8978], ["O", 0.1781, 0.1278, 0.7357], ["O", 0.8051, 0.1487, 0.9618], ["Hf", 0.7386, 0.4172, 0.8173], ["O", 0.5489, 0.4102, 0.7296], ["O", 0.3238, 0.8214, 0.9133], ["O", 0.627, 0.0436, 0.7807], ["O", 0.8576, 0.453, 0.8595], ["O", 0.6457, 0.3246, 0.9597], ["O", 0.7243, 0.7849, 0.7857], ["O", 0.5249, 0.9055, 0.8407], ["O", 0.8028, 0.1425, 0.8706], ["O", 0.6945, 0.8149, 0.6816], ["Hf", 0.3758, 0.3736, 0.8167], ["O", 0.1251, 0.3326, 0.7364], ["O", 0.4915, 0.0393, 0.6839], ["O", 0.9543, 0.944, 0.6858], ["O", 0.3838, 0.2249, 0.6872], ["O", 0.3934, 0.4802, 0.8554], ["Hf", 0.4952, 0.8347, 0.9349], ["O", 0.0913, 0.2671, 0.6782], ["O", 0.3046, 0.5875, 0.8945], ["O", 0.1264, 0.2973, 0.9587], ["O", 0.0264, 0.5087, 0.6876], ["O", 0.5128, 0.3109, 0.8107], ["O", 0.8232, 0.2158, 0.7362], ["Hf", 0.1641, 0.6123, 0.9226], ["P", 0.4477, 0.741, 0.7471], ["O", 0.9969, 0.031, 0.8594], ["O", 0.0279, 0.4827, 0.9569], ["O", 0.6283, 0.1935, 0.8338], ["Hf", 0.1971, 0.9737, 0.8429], ["O", 0.4937, 0.5236, 0.7892], ["O", 0.5245, 0.5987, 0.9019], ["Hf", 0.504, 0.1311, 0.792], ["O", 0.3628, 0.0148, 0.875], ["Hf", 0.6542, 0.6259, 0.9363], ["P", 0.3754, 0.5011, 0.8892], ["O", 0.5094, 0.653, 0.7363], ["O", 0.7987, 0.7691, 0.7285], ["O", 0.8323, 0.0757, 0.8132], ["O", 0.6221, 0.9352, 0.9004], ["O", 0.8344, 0.7829, 0.9045], ["Hf", 0.1674, 0.1783, 0.9299], ["O", 0.4638, 0.1074, 0.7422], ["O", 0.2906, 0.668, 0.7399], ["O", 0.7953, 0.1732, 0.6821], ["O", 0.2441, 0.1699, 0.8357], ["O", 0.6362, 0.7895, 0.9571], ["O", 0.1739, 0.8469, 0.9574], ["O", 0.7305, 0.5801, 0.844], ["Hf", 0.3404, 0.0105, 0.9238], ["O", 0.5059, 0.4847, 0.6797], ["O", 0.7904, 0.3128, 0.9165], ["O", 0.2267, 0.2716, 0.7827], ["Hf", 0.6428, 0.6045, 0.7585], ["O", 0.739, 0.8371, 0.8443], ["O", 0.5108, 0.49, 0.9612], ["Hf", 0.9517, 0.3322, 0.857], ["Hf", 0.1868, 0.7061, 0.7067], ["O", 0.5369, 0.1969, 0.9107], ["O", 0.2015, 0.8528, 0.7373], ["Hf", 0.9782, 0.3132, 0.7033], ["O", 0.4826, 0.9855, 0.957], ["O", 0.7901, 0.588, 0.7878], ["O", 0.0976, 0.3132, 0.8354], ["O", 0.189, 0.8729, 0.6818], ["O", 0.023, 0.6756, 0.9111], ["O", 0.0211, 0.9985, 0.959], ["Hf", 0.0042, 0.8328, 0.9352], ["Hf", 0.0444, 0.1236, 0.8179], ["O", 0.6993, 0.3006, 0.7778], ["P", 0.8196, 0.804, 0.6949], ["Hf", 0.8674, 0.6198, 0.8782], ["O", 0.9868, 0.1333, 0.7695]]}, "structure_after_r2scan": {"lattice_angstrom": [[9.567, 5.524, 0.0], [-9.567, 5.524, 0.0], [0.0, 0.0, 43.774]], "sites_fractional": [["Ga", 0.0043, 0.5046, 0.6417], ["Ga", 0.1685, 0.8422, 0.6402], ["Ga", 0.9977, 0.0011, 0.6438], ["Ga", 0.1591, 0.3273, 0.6399], ["Ga", 0.3349, 0.6736, 0.6406], ["Ga", 0.3415, 0.1769, 0.6409], ["Ga", 0.5004, 0.5038, 0.6381], ["Ga", 0.6698, 0.8343, 0.6408], ["Ga", 0.4982, 0.0049, 0.6442], ["Ga", 0.6664, 0.3364, 0.6404], ["Ga", 0.8336, 0.6689, 0.6381], ["Ga", 0.8274, 0.1666, 0.641], ["N", 0.1654, 0.6717, 0.6262], ["N", 0.3371, 0.008, 0.6267], ["N", 0.1688, 0.1633, 0.6272], ["N", 0.3284, 0.5003, 0.6273], ["N", 0.5054, 0.8411, 0.6275], ["N", 0.5022, 0.3377, 0.6246], ["N", 0.6658, 0.6684, 0.6244], ["N", 0.8355, 0.0042, 0.6269], ["N", 0.6621, 0.1685, 0.6265], ["N", 0.8362, 0.5013, 0.6271], ["N", 0.0011, 0.8383, 0.6257], ["N", 0.9952, 0.3364, 0.6258], ["Ga", 0.1658, 0.667, 0.5818], ["Ga", 0.3347, 0.0015, 0.5821], ["Ga", 0.1666, 0.1649, 0.5822], ["Ga", 0.3321, 0.5, 0.5819], ["Ga", 0.5015, 0.8356, 0.5824], ["Ga", 0.5001, 0.3331, 0.5808], ["Ga", 0.6666, 0.6673, 0.5807], ["Ga", 0.8343, 0.0008, 0.5822], ["Ga", 0.6654, 0.1663, 0.5821], ["Ga", 0.8341, 0.4997, 0.5819], ["Ga", 0.0009, 0.835, 0.5816], ["Ga", 0.9986, 0.3338, 0.5816], ["N", 0.0, 0.5, 0.567], ["N", 0.1667, 0.8333, 0.567], ["N", 0.0, 0.0, 0.567], ["N", 0.1667, 0.3333, 0.567], ["N", 0.3333, 0.6667, 0.567], ["N", 0.3333, 0.1667, 0.567], ["N", 0.5, 0.5, 0.567], ["N", 0.6667, 0.8333, 0.567], ["N", 0.5, 0.0, 0.567], ["N", 0.6667, 0.3333, 0.567], ["N", 0.8333, 0.6667, 0.567], ["N", 0.8333, 0.1667, 0.567], ["Ga", 0.0, 0.5, 0.5223], ["Ga", 0.1667, 0.8333, 0.5223], ["Ga", 0.0, 0.0, 0.5223], ["Ga", 0.1667, 0.3333, 0.5223], ["Ga", 0.3333, 0.6667, 0.5223], ["Ga", 0.3333, 0.1667, 0.5223], ["Ga", 0.5, 0.5, 0.5223], ["Ga", 0.6667, 0.8333, 0.5223], ["Ga", 0.5, 0.0, 0.5223], ["Ga", 0.6667, 0.3333, 0.5223], ["Ga", 0.8333, 0.6667, 0.5223], ["Ga", 0.8333, 0.1667, 0.5223], ["N", 0.1667, 0.6667, 0.5077], ["N", 0.3333, 1.0, 0.5077], ["N", 0.1667, 0.1667, 0.5077], ["N", 0.3333, 0.5, 0.5077], ["N", 0.5, 0.8333, 0.5077], ["N", 0.5, 0.3333, 0.5077], ["N", 0.6667, 0.6667, 0.5077], ["N", 0.8333, 1.0, 0.5077], ["N", 0.6667, 0.1667, 0.5077], ["N", 0.8333, 0.5, 0.5077], ["N", 0.0, 0.8333, 0.5077], ["N", 1.0, 0.3333, 0.5077], ["Ga", 0.1667, 0.6667, 0.463], ["Ga", 0.3333, 1.0, 0.463], ["Ga", 0.1667, 0.1667, 0.463], ["Ga", 0.3333, 0.5, 0.463], ["Ga", 0.5, 0.8333, 0.463], ["Ga", 0.5, 0.3333, 0.463], ["Ga", 0.6667, 0.6667, 0.463], ["Ga", 0.8333, 1.0, 0.463], ["Ga", 0.6667, 0.1667, 0.463], ["Ga", 0.8333, 0.5, 0.463], ["Ga", 0.0, 0.8333, 0.463], ["Ga", 1.0, 0.3333, 0.463], ["N", 0.0, 0.5, 0.4483], ["N", 0.1667, 0.8333, 0.4483], ["N", 0.0, 0.0, 0.4483], ["N", 0.1667, 0.3333, 0.4483], ["N", 0.3333, 0.6667, 0.4483], ["N", 0.3333, 0.1667, 0.4483], ["N", 0.5, 0.5, 0.4483], ["N", 0.6667, 0.8333, 0.4483], ["N", 0.5, 0.0, 0.4483], ["N", 0.6667, 0.3333, 0.4483], ["N", 0.8333, 0.6667, 0.4483], ["N", 0.8333, 0.1667, 0.4483], ["Ga", 0.0, 0.5, 0.4036], ["Ga", 0.1667, 0.8333, 0.4036], ["Ga", 0.0, 0.0, 0.4036], ["Ga", 0.1667, 0.3333, 0.4036], ["Ga", 0.3333, 0.6667, 0.4036], ["Ga", 0.3333, 0.1667, 0.4036], ["Ga", 0.5, 0.5, 0.4036], ["Ga", 0.6667, 0.8333, 0.4036], ["Ga", 0.5, 0.0, 0.4036], ["Ga", 0.6667, 0.3333, 0.4036], ["Ga", 0.8333, 0.6667, 0.4036], ["Ga", 0.8333, 0.1667, 0.4036], ["N", 0.1667, 0.6667, 0.389], ["N", 0.3333, 1.0, 0.389], ["N", 0.1667, 0.1667, 0.389], ["N", 0.3333, 0.5, 0.389], ["N", 0.5, 0.8333, 0.389], ["N", 0.5, 0.3333, 0.389], ["N", 0.6667, 0.6667, 0.389], ["N", 0.8333, 1.0, 0.389], ["N", 0.6667, 0.1667, 0.389], ["N", 0.8333, 0.5, 0.389], ["N", 0.0, 0.8333, 0.389], ["N", 1.0, 0.3333, 0.389], ["H", 0.3333, 1.0, 0.3657], ["H", 0.1667, 0.1667, 0.3657], ["H", 0.3333, 0.5, 0.3657], ["H", 0.5, 0.8333, 0.3657], ["H", 0.6667, 0.6667, 0.3657], ["H", 0.6667, 0.1667, 0.3657], ["H", 0.8333, 0.5, 0.3657], ["H", 0.0, 0.8333, 0.3657], ["H", 1.0, 0.3333, 0.3657], ["Ga", 0.0033, 0.496, 0.999], ["Ga", 0.1704, 0.8338, 1.0], ["Ga", 0.0025, 0.9994, 0.0004], ["Ga", 0.1629, 0.3288, 0.0003], ["Ga", 0.3305, 0.6619, 0.9992], ["Ga", 0.334, 0.1642, 0.9979], ["Ga", 0.4983, 0.4941, 0.0016], ["Ga", 0.6652, 0.8261, 0.9993], ["Ga", 0.5006, 0.9981, 0.9988], ["Ga", 0.6657, 0.3301, 0.0015], ["Ga", 0.8361, 0.6661, 0.0028], ["Ga", 0.8292, 0.1601, 0.0021], ["N", 0.1661, 0.6648, 0.0142], ["N", 0.3362, 0.0001, 0.014], ["N", 0.1696, 0.1658, 0.0146], ["N", 0.3307, 0.4963, 0.0142], ["N", 0.4998, 0.8303, 0.0135], ["N", 0.4981, 0.3273, 0.0151], ["N", 0.6666, 0.6632, 0.0156], ["N", 0.8317, 0.9922, 0.0144], ["N", 0.6628, 0.1626, 0.0153], ["N", 0.8361, 0.4969, 0.014], ["N", 0.0039, 0.8333, 0.0154], ["N", 0.9981, 0.3296, 0.0154], ["Ga", 0.1665, 0.6665, 0.0589], ["Ga", 0.3341, 0.0007, 0.0587], ["Ga", 0.1677, 0.1669, 0.059], ["Ga", 0.3326, 0.4996, 0.059], ["Ga", 0.5, 0.8332, 0.0586], ["Ga", 0.4989, 0.3318, 0.0594], ["Ga", 0.6665, 0.6668, 0.0597], ["Ga", 0.8331, 0.9983, 0.0591], ["Ga", 0.6654, 0.1656, 0.0595], ["Ga", 0.8343, 0.4994, 0.0591], ["Ga", 0.0012, 0.834, 0.0596], ["Ga", 0.0002, 0.3334, 0.0595], ["N", 0.0, 0.5, 0.074], ["N", 0.1667, 0.8333, 0.074], ["N", 0.0, 0.0, 0.074], ["N", 0.1667, 0.3333, 0.074], ["N", 0.3333, 0.6667, 0.074], ["N", 0.3333, 0.1667, 0.074], ["N", 0.5, 0.5, 0.074], ["N", 0.6667, 0.8333, 0.074], ["N", 0.5, 0.0, 0.074], ["N", 0.6667, 0.3333, 0.074], ["N", 0.8333, 0.6667, 0.074], ["N", 0.8333, 0.1667, 0.074], ["Ga", 0.0, 0.5, 0.1187], ["Ga", 0.1667, 0.8333, 0.1187], ["Ga", 0.0, 0.0, 0.1187], ["Ga", 0.1667, 0.3333, 0.1187], ["Ga", 0.3333, 0.6667, 0.1187], ["Ga", 0.3333, 0.1667, 0.1187], ["Ga", 0.5, 0.5, 0.1187], ["Ga", 0.6667, 0.8333, 0.1187], ["Ga", 0.5, 0.0, 0.1187], ["Ga", 0.6667, 0.3333, 0.1187], ["Ga", 0.8333, 0.6667, 0.1187], ["Ga", 0.8333, 0.1667, 0.1187], ["N", 0.1667, 0.6667, 0.1333], ["N", 0.3333, 1.0, 0.1333], ["N", 0.1667, 0.1667, 0.1333], ["N", 0.3333, 0.5, 0.1333], ["N", 0.5, 0.8333, 0.1333], ["N", 0.5, 0.3333, 0.1333], ["N", 0.6667, 0.6667, 0.1333], ["N", 0.8333, 1.0, 0.1333], ["N", 0.6667, 0.1667, 0.1333], ["N", 0.8333, 0.5, 0.1333], ["N", 0.0, 0.8333, 0.1333], ["N", 1.0, 0.3333, 0.1333], ["Ga", 0.1667, 0.6667, 0.178], ["Ga", 0.3333, 1.0, 0.178], ["Ga", 0.1667, 0.1667, 0.178], ["Ga", 0.3333, 0.5, 0.178], ["Ga", 0.5, 0.8333, 0.178], ["Ga", 0.5, 0.3333, 0.178], ["Ga", 0.6667, 0.6667, 0.178], ["Ga", 0.8333, 1.0, 0.178], ["Ga", 0.6667, 0.1667, 0.178], ["Ga", 0.8333, 0.5, 0.178], ["Ga", 0.0, 0.8333, 0.178], ["Ga", 1.0, 0.3333, 0.178], ["N", 0.0, 0.5, 0.1926], ["N", 0.1667, 0.8333, 0.1926], ["N", 0.0, 0.0, 0.1926], ["N", 0.1667, 0.3333, 0.1926], ["N", 0.3333, 0.6667, 0.1926], ["N", 0.3333, 0.1667, 0.1926], ["N", 0.5, 0.5, 0.1926], ["N", 0.6667, 0.8333, 0.1926], ["N", 0.5, 0.0, 0.1926], ["N", 0.6667, 0.3333, 0.1926], ["N", 0.8333, 0.6667, 0.1926], ["N", 0.8333, 0.1667, 0.1926], ["Ga", 0.0, 0.5, 0.2373], ["Ga", 0.1667, 0.8333, 0.2373], ["Ga", 0.0, 0.0, 0.2373], ["Ga", 0.1667, 0.3333, 0.2373], ["Ga", 0.3333, 0.6667, 0.2373], ["Ga", 0.3333, 0.1667, 0.2373], ["Ga", 0.5, 0.5, 0.2373], ["Ga", 0.6667, 0.8333, 0.2373], ["Ga", 0.5, 0.0, 0.2373], ["Ga", 0.6667, 0.3333, 0.2373], ["Ga", 0.8333, 0.6667, 0.2373], ["Ga", 0.8333, 0.1667, 0.2373], ["N", 0.1667, 0.6667, 0.2519], ["N", 0.3333, 1.0, 0.2519], ["N", 0.1667, 0.1667, 0.2519], ["N", 0.3333, 0.5, 0.2519], ["N", 0.5, 0.8333, 0.2519], ["N", 0.5, 0.3333, 0.2519], ["N", 0.6667, 0.6667, 0.2519], ["N", 0.8333, 1.0, 0.2519], ["N", 0.6667, 0.1667, 0.2519], ["N", 0.8333, 0.5, 0.2519], ["N", 0.0, 0.8333, 0.2519], ["N", 1.0, 0.3333, 0.2519], ["H", 0.3333, 1.0, 0.2753], ["H", 0.1667, 0.1667, 0.2753], ["H", 0.3333, 0.5, 0.2753], ["H", 0.5, 0.8333, 0.2753], ["H", 0.6667, 0.6667, 0.2753], ["H", 0.6667, 0.1667, 0.2753], ["H", 0.8333, 0.5, 0.2753], ["H", 0.0, 0.8333, 0.2753], ["H", 1.0, 0.3333, 0.2753], ["P", 0.5259, 0.3729, 0.6957], ["O", 0.3303, 0.7095, 0.6803], ["Hf", 0.6483, 0.8922, 0.8074], ["O", 0.309, 0.3599, 0.9052], ["O", 0.5312, 0.8795, 0.7288], ["O", 0.985, 0.1354, 0.9121], ["Hf", 0.831, 0.9672, 0.8811], ["O", 0.3232, 0.6621, 0.9571], ["O", 0.6471, 0.3551, 0.6826], ["O", 0.3327, 0.9926, 0.8104], ["Hf", 0.621, 0.08, 0.7206], ["P", 0.6733, 0.3267, 0.9254], ["O", 0.7005, 0.4718, 0.9129], ["O", 0.3224, 0.1521, 0.955], ["Hf", 0.952, 0.2815, 0.9342], ["Hf", 0.2947, 0.027, 0.7165], ["O", 0.8321, 0.6798, 0.6796], ["O", 0.1651, 0.0015, 0.9088], ["O", 0.4735, 0.7692, 0.7808], ["P", 0.1432, 0.2141, 0.753], ["O", 0.0432, 0.9368, 0.8071], ["Hf", 0.5787, 0.058, 0.867], ["O", 0.0136, 0.7733, 0.8512], ["Hf", 0.8323, 0.216, 0.7824], ["O", 0.8446, 0.6887, 0.9608], ["O", 0.9148, 0.3759, 0.8121], ["Hf", 0.8549, 0.763, 0.8168], ["O", 0.0594, 0.43, 0.8973], ["O", 0.19, 0.1241, 0.7355], ["O", 0.813, 0.1502, 0.9615], ["Hf", 0.7453, 0.4191, 0.8176], ["O", 0.5525, 0.4102, 0.7292], ["O", 0.3214, 0.8207, 0.9125], ["O", 0.6347, 0.0465, 0.7789], ["O", 0.8652, 0.4554, 0.8595], ["O", 0.654, 0.3255, 0.9596], ["O", 0.7323, 0.7861, 0.7851], ["O", 0.5327, 0.9106, 0.8392], ["O", 0.8117, 0.1452, 0.87], ["O", 0.6991, 0.8154, 0.6819], ["Hf", 0.3805, 0.3749, 0.817], ["O", 0.136, 0.327, 0.7342], ["O", 0.4877, 0.0378, 0.6858], ["O", 0.9586, 0.9426, 0.6854], ["O", 0.3868, 0.2275, 0.6865], ["O", 0.3907, 0.484, 0.8553], ["Hf", 0.4913, 0.8235, 0.9324], ["O", 0.0781, 0.2488, 0.6762], ["O", 0.3274, 0.6006, 0.8985], ["O", 0.1322, 0.2986, 0.9584], ["O", 0.0315, 0.5037, 0.6873], ["O", 0.519, 0.3122, 0.8115], ["O", 0.8307, 0.2186, 0.7365], ["Hf", 0.165, 0.6131, 0.9232], ["P", 0.4531, 0.7374, 0.7468], ["O", 0.0015, 0.0299, 0.8585], ["O", 0.0292, 0.4815, 0.957], ["O", 0.6394, 0.1957, 0.833], ["Hf", 0.2049, 0.9753, 0.8428], ["O", 0.5022, 0.5234, 0.7894], ["O", 0.5394, 0.5956, 0.9002], ["Hf", 0.5109, 0.1347, 0.792], ["O", 0.3723, 0.0179, 0.8746], ["Hf", 0.6615, 0.6272, 0.9363], ["P", 0.3859, 0.5048, 0.8896], ["O", 0.5186, 0.6528, 0.7359], ["O", 0.8074, 0.7698, 0.7283], ["O", 0.84, 0.0776, 0.8121], ["O", 0.6242, 0.933, 0.899], ["O", 0.8405, 0.7864, 0.9043], ["Hf", 0.1742, 0.1804, 0.9296], ["O", 0.4748, 0.1129, 0.7425], ["O", 0.2958, 0.6598, 0.7396], ["O", 0.7949, 0.1699, 0.6826], ["O", 0.2507, 0.171, 0.8354], ["O", 0.6355, 0.7879, 0.9564], ["O", 0.1748, 0.8434, 0.9576], ["O", 0.7375, 0.5828, 0.8435], ["Hf", 0.349, 0.0132, 0.9233], ["O", 0.5089, 0.4867, 0.6796], ["O", 0.7973, 0.3129, 0.916], ["O", 0.2384, 0.2732, 0.7817], ["Hf", 0.6504, 0.6047, 0.7588], ["O", 0.7457, 0.8398, 0.8433], ["O", 0.5167, 0.4916, 0.9608], ["Hf", 0.961, 0.3352, 0.8565], ["Hf", 0.1923, 0.7025, 0.707], ["O", 0.5441, 0.2003, 0.9106], ["O", 0.2231, 0.8552, 0.7373], ["Hf", 0.9818, 0.3077, 0.7034], ["O", 0.4854, 0.9788, 0.9557], ["O", 0.7998, 0.5904, 0.7876], ["O", 0.1041, 0.3135, 0.8344], ["O", 0.1888, 0.8657, 0.682], ["O", 0.025, 0.6754, 0.911], ["O", 0.0263, 0.0001, 0.9588], ["Hf", 0.0106, 0.8356, 0.9348], ["Hf", 0.0512, 0.1238, 0.8172], ["O", 0.7069, 0.3046, 0.7779], ["P", 0.8241, 0.8033, 0.6948], ["Hf", 0.873, 0.6215, 0.8778], ["O", 0.9977, 0.1322, 0.7684]]}, "definitions": "The barrier for holes is the channel's valence edge less the insulator's, and that for electrons is the insulator's conduction edge less the channel's. By our own rule, the glass's valence edge passes over one filled level for every 20 anions, which in oxides usually puts it 0.2 to 0.7 eV under the highest, and with nitrogen can put it further. Its conduction edge passes over up to as many empty levels that are spread over fewer than ten atoms.", "run_times": ["r²SCAN and HSE06 on the channel's crystal (4 atoms): 11 s on 16 vCPUs (Intel Xeon).", "melt, quench and vibrations of the glass with PET-MAD, 6 runs (93 atoms): 1,009 to 1,897 s each on 4 vCPUs (AMD EPYC, Intel Xeon).", "r²SCAN relaxation of the glass in the DFT code, 6 runs (93 atoms): 113 to 845 s each on 16 vCPUs (AMD EPYC).", "levels of the glass in the DFT code, once with HSE06 and twice with dielectric-dependent PBE0, 6 runs (93 atoms): 370 to 1,429 s each on 16 vCPUs (AMD EPYC, Intel Xeon).", "melt and quench of the insulator on the channel with PET-MAD, 10 runs (270 atoms): 694 to 1,457 s each on 16 vCPUs (AMD EPYC, Intel Xeon).", "r²SCAN relaxation of the stack in the DFT code, 10 runs (360 atoms): 513 to 949 s each on 16 vCPUs (Intel Xeon)."]}